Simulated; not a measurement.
{"formula": "LuPu2O6", "space_group": "Immm", "property": "magnetic ground state among collinear orders", "method": {"name": "r²SCAN", "program": "dft", "known_error": "On compounds of Ce, Yb and the actinides in our tests, it told rightly whether a magnet has a net moment or is an antiferromagnet in 29 of 41, and gave moments to 30 of 43 that have no magnetic order."}, "notes": ["The moments are spins alone, and a site's is that within a sphere whose radius is about 0.4 of its atom's shortest bond.", "A label such as O1 counts that element's sites, in the structure's order.", "The values with spin–orbit coupling rest on a further run, with no atom moved and the spins started along c. All the others leave it out. A small change in an actinide's spin doesn't show that the coupling matters little.", "The polarisation is averaged over about 0.1 eV.", "A partly filled 5f shell has several states in r²SCAN, and a calculation can end in one that is up to 0.1 eV per atom above the lowest, with another gap and another ranking of the magnetic orders.", "The moments on plutonium are the spins alone, without the orbital moment, which opposes the spin and is usually as large or larger. The real moments on plutonium, and their order, may be quite different, or they may vanish.", "r²SCAN can give a metal moments that are too large, or that the real one lacks, and can choose the wrong order."], "caution": "Some of these results are doubtful; see the notes after them.", "values": {"magnetic_order": "ferromagnetic", "kind_of_order_is_decided_in_this_method": true, "net_moment_μB_per_formula_unit": 7.0, "magnetisation_T": 0.73, "site_moments_μB": {"Pu": 3.31, "O1": -0.04, "O2": -0.09}, "spin_polarisation_at_fermi_level_percent": 100, "whole_band_gap_of_the_insulating_spin_eV": 2.7, "with_spin_orbit": {"sizes_of_spin_moments_μB": {"Pu": 3.14}, "net_spin_moment_μB_per_formula_unit": 6.7}, "without_it_on_the_same_k_points": {"sizes_of_spin_moments_μB": {"Pu": 3.31}, "net_spin_moment_μB_per_formula_unit": 7.0}, "list_of_orders": [{"order": "parallel spins", "energy_meV_per_magnetic_atom": 0}, {"order": "spins opposed in all of the Pu–Pu pairs at 3.72 Å, none at 3.75 Å, none at 3.77 Å and half at 5.29 Å", "energy_meV_per_magnetic_atom": 10.6}, {"order": "spins opposed in half of the Pu–Pu pairs at 3.72 Å, none at 3.75 Å, 1/4 at 3.77 Å and half at 5.29 Å", "energy_meV_per_magnetic_atom": 19.8}, {"order": "spins opposed in none of the Pu–Pu pairs at 3.72 Å, none at 3.75 Å, half at 3.77 Å and half at 5.29 Å", "energy_meV_per_magnetic_atom": 27}]}, "structure": {"cell": {"a": 3.754, "b": 5.289, "c": 11.293}, "sites": [["Lu", "2a", 0, 0, 0], ["Pu", "4i", 0, 0, 0.3355], ["O", "4h", 0, 0.2444, 0.5], ["O", "8l", 0, 0.2527, 0.1685]], "relaxed_in": "r²SCAN", "starting_structure": "a guess, made by putting other elements into another crystal's structure, and relaxing or resizing it with learned potentials"}, "ground_state": {"method": "r²SCAN", "program": "dft", "energy_above_hull_meV_per_atom": 0}, "notes_on_the_results": {"notes": ["By their coarse meshes of k-points, the list's energies can be several meV off.", "This is the lowest state found from 11 collinear starts. The list's distances and energies, per Pu, are from rougher runs with fewer k-points, on the structure relaxed from parallel spins. With the two compared states relaxed and with the full k-points, the best other state lies 10.4 meV per Pu higher. The list leaves out further states, from +36 up.", "It is a half-metal, with its gap in the minority spin. r²SCAN puts the filled 5f levels of plutonium too high and the empty ones too low, which can close a gap, and then makes its magnetic order and spin polarisation unreliable. Such salts are usually insulators, so the real crystal may well have a gap."]}}